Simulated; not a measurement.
{"material": "amorphous Ge₁₀Se₇₆S₁₄", "family": "selector and phase-change alloys", "design": {"base": "Se", "second": "S", "second_percent": 14, "third": "Ge", "third_percent": 10, "fourth": null, "fourth_percent": 0}, "nominal_atomic_percent": {"Ge": 10.0, "S": 14.0, "Se": 76.0}, "method": "One cell of this glass, which learned potentials quenched from the melt and DFT then relaxed. One cell's values scatter about the glass's. The melts were cooled under a load, which was chosen to bring six trial glasses near their measured densities. So fast a quench leaves more disorder than a real glass has, and the composition may really crystallise or unmix. VASP then calculated the cells in r²SCAN+rVV10 at one k-point, without spin. A learned potential proposes how the ions follow a strain or a field, and directions in which it slides are pinned. That can leave one cell's modulus a fifth too high. The moduli are Voigt's averages, an upper bound. Neighbours are counted within 0.4 Å of the sum of their covalent radii but not across four-membered rings, and their means are over the atoms. The mean bond length averages each kind of bond's median. The formation energy is from the elements' crystals and molecules, with no correction. The electrons' responses are plain r²SCAN's. The spectrum is of independent electrons on a finer mesh, with the empty bands raised by HSE06's shift. Tauc's line is fitted where α is 100,000 to 400,000 per cm. The index is at 1550 nm, from that spectrum alone. The index leaves out the defects' absorption, below the Tauc gap or under 0.25 eV in r²SCAN. A nearly gapless cell's index can be a fifth from the others'.", "check_against_measurements": {"summary": "Against measurements on chalcogenide films and glasses, this method's mean error, and its root-mean-square error in a change, were: density 3% low and 4% (32 cases, and 1 with no value); Young's modulus 14% low and 20% (32 cases); index 7% high and 11% (18 cases); dielectric constant κ 4% high and 24% (8 cases, and 2 with no value); Tauc gap 22% low and 29% (27 cases). Over amorphous materials of all sorts, they were 1% high and 2% for 50 bond lengths, and 1% high and 13% for 53 coordination numbers. Between like materials the Tauc gap did no better than predicting no change. There were too few cases to judge dielectric constant κ. No formation energy or thermal conductivity was compared.", "properties": {"density": {"bar": "met", "least_change_taken_as_resolved": "10%"}, "Young's modulus": {"bar": "missed, with an error in a change of 20%, against a bar of 13% and 44% for predicting no change", "least_change_taken_as_resolved": "22%"}, "refractive index": {"bar": "missed, with an error in a change of 11%, against a bar of 3.5% and 22% for predicting no change", "least_change_taken_as_resolved": "13%"}, "mean bond length": {"bar": "missed, with an error in a change of 2.7% among films, against a bar of 2% and 22% for predicting no change", "least_change_taken_as_resolved": "4%"}, "mean coordination number": {"bar": "missed, with an error in a change of 13% (15% among films), against a bar of 10% and 69% for predicting no change", "least_change_taken_as_resolved": "17%"}}, "failed": {"Tauc gap, between like materials": "an error in a change of 29%, against a bar of 9% and 24% for predicting no change"}}, "atoms_in_the_cell": {"Ge": 10, "S": 14, "Se": 76}, "density_g_per_cm3": 3.963, "youngs_modulus_gpa": 12.311, "mean_coordination": 2.2, "mean_bond_length_angstrom": 2.333, "formation_energy_ev_per_atom": 0.004, "static_dielectric_constant": 7.518, "refractive_index": 2.503, "tauc_gap_ev": 1.617, "bulk_modulus_gpa": 9.843, "shear_modulus_gpa": 4.766, "electronic_dielectric_constant": 6.26, "hse06_gap_between_levels_at_gamma_ev": 1.967, "failures": [], "structure_from_the_learned_potential": {"cubic_cell_side_angstrom": 14.402, "positions_angstrom": {"Ge": [[1.368, 4.665, 7.651], [10.646, 6.996, 12.375], [1.271, 1.144, 8.341], [10.653, 12.22, 13.634], [2.499, 11.994, 12.049], [11.561, 9.595, 5.496], [10.82, 0.403, 11.263], [14.375, 2.027, 2.324], [2.022, 2.289, 4.967], [10.642, 3.692, 11.644]], "S": [[9.841, 0.01, 6.948], [10.332, 8.451, 6.997], [5.147, 5.704, 11.956], [3.683, 12.611, 10.237], [12.786, 1.098, 1.069], [10.163, 12.954, 10.232], [10.442, 5.668, 10.567], [5.995, 1.637, 11.112], [0.116, 13.613, 8.259], [1.19, 9.468, 9.926], [0.406, 6.675, 7.777], [1.982, 1.756, 1.373], [8.694, 7.996, 12.82], [1.316, 12.431, 7.051]], "Se": [[6.883, 7.838, 9.881], [3.922, 10.668, 13.453], [12.555, 11.881, 0.667], [3.282, 9.162, 7.208], [2.568, 7.824, 3.946], [13.445, 8.056, 14.22], [10.562, 12.41, 7.177], [14.165, 2.965, 8.144], [3.395, 6.314, 2.315], [12.15, 13.652, 2.144], [4.649, 7.298, 6.724], [8.649, 11.217, 0.076], [12.848, 6.207, 8.826], [5.154, 12.526, 1.734], [3.065, 1.157, 6.744], [6.777, 14.015, 11.727], [11.774, 1.223, 7.044], [11.794, 4.377, 3.25], [13.121, 0.968, 11.112], [5.844, 8.58, 0.828], [11.794, 8.282, 8.674], [12.877, 3.021, 12.259], [3.01, 12.627, 2.568], [8.251, 13.877, 2.959], [4.939, 0.173, 0.481], [12.501, 8.459, 12.133], [9.395, 4.16, 13.596], [0.486, 10.887, 11.457], [6.771, 7.853, 7.527], [9.051, 2.578, 1.939], [11.144, 5.632, 14.264], [5.867, 10.63, 12.104], [7.745, 9.248, 3.847], [3.634, 7.773, 0.514], [2.188, 3.464, 10.934], [6.725, 4.393, 7.565], [3.407, 2.3, 3.006], [13.595, 9.966, 6.652], [10.576, 11.651, 4.884], [5.252, 12.353, 7.127], [7.068, 0.204, 13.96], [6.492, 5.221, 0.963], [3.254, 4.468, 9.133], [6.429, 4.606, 5.258], [13.786, 9.257, 2.87], [5.478, 13.754, 5.317], [0.771, 6.346, 13.817], [1.081, 6.35, 11.54], [10.7, 3.328, 6.747], [9.405, 9.017, 0.279], [0.007, 1.17, 4.516], [9.579, 2.137, 10.264], [0.111, 11.757, 5.369], [3.988, 10.808, 5.75], [11.628, 8.495, 3.367], [7.187, 2.082, 7.715], [1.461, 13.569, 13.514], [12.117, 4.763, 5.587], [2.086, 4.613, 5.401], [2.583, 8.063, 10.864], [5.419, 4.169, 13.426], [11.272, 11.447, 11.445], [4.751, 10.664, 10.044], [7.099, 5.676, 10.781], [2.298, 1.128, 10.485], [8.597, 5.534, 4.894], [1.512, 11.963, 0.852], [0.31, 7.436, 4.122], [8.41, 7.066, 3.167], [10.221, 0.148, 13.542], [6.709, 3.222, 2.069], [9.211, 1.46, 3.95], [7.552, 12.657, 4.759], [13.94, 4.358, 2.331], [5.411, 1.313, 9.054], [5.541, 9.458, 3.038]]}}, "structure_relaxed_by_dft": {"cubic_cell_side_angstrom": 14.434, "positions_angstrom": {"Ge": [[1.346, 4.7, 7.758], [10.638, 7.014, 12.388], [1.263, 1.166, 8.452], [10.598, 12.178, 13.553], [2.48, 12.059, 12.025], [11.762, 9.487, 5.492], [10.806, 0.365, 11.215], [14.372, 1.853, 2.322], [1.922, 2.248, 5.05], [10.67, 3.691, 11.653]], "S": [[9.84, 14.338, 6.86], [10.534, 8.325, 7.005], [5.227, 6.093, 12.078], [3.458, 12.484, 10.03], [12.762, 0.943, 1.065], [10.053, 12.988, 10.172], [10.489, 5.673, 10.57], [5.911, 2.006, 11.205], [0.102, 13.653, 8.385], [0.986, 9.465, 10.095], [0.313, 6.695, 7.652], [2.004, 1.477, 1.505], [8.655, 7.986, 12.845], [1.279, 12.517, 7.12]], "Se": [[7.147, 7.97, 9.776], [4.059, 10.896, 13.407], [12.515, 11.775, 0.529], [3.072, 9.192, 7.214], [2.801, 7.596, 3.796], [13.137, 8.458, 14.357], [10.601, 12.35, 7.095], [14.198, 3.004, 8.289], [3.427, 6.313, 1.912], [12.105, 13.506, 2.071], [4.448, 7.234, 7.055], [8.567, 11.241, 14.417], [12.939, 6.276, 8.976], [5.125, 12.64, 1.902], [3.011, 1.128, 6.828], [6.193, 14.279, 11.852], [11.731, 1.164, 7.14], [11.842, 4.238, 3.181], [13.114, 0.945, 11.085], [5.967, 8.624, 0.653], [11.887, 8.338, 8.772], [12.847, 2.919, 12.349], [2.919, 12.569, 2.534], [8.433, 13.617, 2.958], [5.294, 0.461, 1.094], [12.416, 8.555, 12.115], [9.448, 4.176, 13.617], [0.412, 10.95, 11.632], [6.638, 7.837, 7.46], [9.09, 2.403, 1.789], [11.175, 5.673, 14.284], [5.906, 10.899, 11.916], [7.883, 9.279, 3.788], [3.679, 8.068, 0.369], [2.111, 3.474, 11.067], [6.831, 4.515, 7.517], [3.216, 2.513, 3.048], [13.855, 9.862, 6.509], [10.732, 11.506, 4.821], [5.272, 12.279, 7.147], [7.047, 0.171, 13.999], [6.857, 5.507, 1.062], [3.154, 4.641, 9.352], [6.711, 4.533, 5.169], [14.015, 9.03, 2.819], [5.5, 13.724, 5.385], [0.658, 6.937, 14.248], [0.844, 6.41, 12.025], [10.828, 3.327, 6.76], [9.365, 9.052, 0.248], [14.337, 1.129, 4.585], [9.555, 2.149, 10.293], [0.086, 11.882, 5.413], [4.001, 10.71, 5.757], [11.848, 8.338, 3.363], [7.233, 2.18, 7.798], [1.499, 13.665, 13.515], [12.3, 4.614, 5.495], [2.1, 4.569, 5.502], [2.31, 8.021, 11.057], [5.542, 4.61, 13.592], [11.113, 11.393, 11.324], [4.628, 10.573, 9.974], [7.042, 5.839, 10.712], [2.414, 1.173, 10.546], [8.874, 5.466, 4.851], [1.524, 11.928, 0.715], [0.554, 7.193, 4.035], [8.727, 7.096, 3.199], [10.23, 0.087, 13.498], [6.864, 3.413, 2.032], [9.333, 1.278, 3.78], [7.57, 12.594, 4.804], [13.966, 4.188, 2.208], [5.375, 1.62, 9.124], [5.701, 9.248, 2.974]]}}, "run_times": ["melt and quench on a learned NEP in LAMMPS, and an anneal on PET-MAD-S 1.6, 6 runs (100 atoms): 617 to 1,180 s each on 4 vCPUs (AMD EPYC, Intel Xeon).", "r²SCAN+rVV10 relaxation in VASP, 6 runs (100 atoms): 396 to 1,865 s each on 16 vCPUs (AMD EPYC, Intel Xeon).", "r²SCAN response to a field in VASP, 4 runs (100 atoms): 1,162 to 2,817 s each on 16 vCPUs (AMD EPYC, Intel Xeon).", "r²SCAN+rVV10 force constants in VASP, 4 runs (100 atoms): 576 to 736 s each on 16 vCPUs (AMD EPYC, Intel Xeon).", "r²SCAN+rVV10 elastic constants in VASP, 6 runs (100 atoms): 891 to 1,588 s each on 16 vCPUs (AMD EPYC, Intel Xeon).", "HSE06 levels in VASP, 4 runs (100 atoms): 181 to 231 s each on 16 vCPUs (AMD EPYC, Intel Xeon).", "r²SCAN optical spectrum in VASP, 4 runs (100 atoms): 479 to 1,037 s each on 16 vCPUs (AMD EPYC, Intel Xeon)."]}